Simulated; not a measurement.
{"formula": "NaBrF4", "space_group": "I4/mcm", "property": "effective masses", "method": {"name": "r²SCAN without spin–orbit coupling or phonons, as the bare bands' conductivity masses, averaged over each edge's carriers at 300 K", "program": "The DFT code and BoltzTraP2 26.3.1", "known_error": "We have no test on bands as narrow as its holes', whose masses depend strongly on the functional, and whose real carriers often hop as small polarons, while in our tests the electrons' masses of 12 semiconductors were 8% off HSE06's."}, "notes": ["A carrier's mass is the harmonic mean over directions.", "The distance to the next band is the least at one k-point, among the states within 0.1 eV of the edge.", "Spin–orbit coupling splits a degenerate valence top, and can make the holes' density-of-states mass lighter.", "Coordinates of k are in the reciprocal axes of the conventional cell.", "The remaining notes are on the crystal's structure and ground state.", "The gap of a halide in r²SCAN is typically 25 to 35% too narrow, by our tests."], "structure": {"cell": {"a": 5.735, "c": 10.331}, "sites": [["Na", "4a", 0, 0, 0.25], ["Br", "4d", 0, 0.5, 0], ["F", "16l", 0.1656, 0.6656, 0.1326]], "relaxed_in": "r²SCAN", "starting_structure": "a calculated one from the Materials Project"}, "values": {"electron_mass_mₑ": 1.2, "electron_masses_by_direction_mₑ": {"in the ab plane": 1.2, "along c": 1.2}, "electron_density_of_states_mass_mₑ": 1.1, "effective_density_of_conduction_states_at_300_K_per_cm3": 3e+19, "conduction_bottom_at": "zone-boundary point k = (0, 0, 1)", "distance_to_the_next_conduction_band_eV": 0.22, "hole_mass_mₑ": 20, "hole_masses_by_direction_mₑ": {"in the ab plane": 22, "along c": 16}, "hole_density_of_states_mass_mₑ": 23, "effective_density_of_valence_states_at_300_K_per_cm3": 2.7e+21, "valence_top_at": "zone-boundary point k = (0, 0, 1)", "distance_to_the_next_valence_band_eV": 0.0}, "ground_state": {"method": "r²SCAN", "program": "dft", "energy_above_hull_meV_per_atom": 0, "magnetic_order": "none"}, "notes_on_the_results": {"notes": ["Two bands meet at the valence top, to within 5 meV."]}, "run_times": {"this_property": ["r²SCAN single point with band energies, 2 runs (12 atoms, 75 k-points): 6 s (bands at 45 k-points) and 9 s (bands at 38 k-points) on 4 vCPUs.", "r²SCAN single point with band energies, 3 runs (12 atoms, 75 k-points): from 6 s (bands at 133 k-points) to 20 s (bands at 320 k-points) on 16 vCPUs (Intel Xeon), summing to 41 s.", "BoltzTraP2, band interpolation and Boltzmann transport (12 atoms, 5 bands, 192 irreducible k-points): 6 s on 4 vCPUs (Intel Xeon).", "Together these used 12 vCPU-minutes."]}}